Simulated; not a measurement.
{"material": "Si₀.₉₀₆₂₅Sn₀.₀₉₃₇₅/Si₀.₂₅Ge₀.₇₅ on Si₀.₂₅Ge₀.₇₅(001)", "family": "junctions of silicon, germanium and tin", "design": {"substrate": "Si0.25Ge0.75", "face": "001", "first": "Si0.90625Sn0.09375", "second": "Si0.25Ge0.75"}, "junction": "Si₀.₉₀₆₂₅Sn₀.₀₉₃₇₅/Si₀.₂₅Ge₀.₇₅ on Si₀.₂₅Ge₀.₇₅(001)", "substrate": "Si0.25Ge0.75", "face": "001", "method": "VASP 6.6.1, with our DFT code for larger cells. Each layer is strained to the substrate's lattice and relaxed in r²SCAN+rVV10. Its band edges are HSE06's, plus the shift that spin–orbit coupling gives the valence edge in r²SCAN. A superlattice of the two, relaxed in r²SCAN, lines them up. An alloy's conduction edge is the centre of its lowest unfolded valley. An alloy's valence edge comes from the centre of its cell's three top levels, split again by the standard three-band formula, with its parents' calculated splitting under this strain and the cell's own strength of spin–orbit coupling. For both layers, our DFT code then relaxed the small cell and several random ones of 256 atoms in r²SCAN+rVV10, under the same strain, and calculated their levels in HSE06. The random cells' mean edges take the place of the small cell's. They are lined up with that cell by the mean potential at their atoms. The two programs' energies are matched at the small cell's highest filled and lowest empty levels, and our DFT code's unfolded weights are scaled to match VASP's in the small cell. The superlattice, the spin–orbit shift and the structures that are shown are the small cell's. In each random cell, the top levels that the strain leaves within 0.1 eV of the highest are averaged and split again, and a valley's centre leaves out levels over 1 eV above its median.", "check_against_measurements": {"summary": "Against 19 measured junctions on (001), the barrier for holes missed by 0.10 eV on average, which passed narrowly. Most were measured by only one laboratory each, 17 have pure silicon as one side, and only three differ in tin, by up to 10%. The four barriers for electrons all join silicon to alloys with at most 35% germanium, so those in germanium-rich or tin alloys are unchecked, as are junctions of germanium with its tin alloys, the (110) face and the gaps.", "properties": {"barrier for holes": {"bar": "met", "least_change_taken_as_resolved": "0.2 eV"}, "barrier for electrons": {"bar": "missed, with only four measured junctions against the six needed, though those were 0.05 eV off on average", "least_change_taken_as_resolved": "0.2 eV"}}}, "limits": "The atoms are at rest and the interfaces abrupt. Each layer is taken as coherent and uniform, whether or not it could be grown so. This method's gaps are mostly too small, by up to about 0.3 eV in cubic III–V compounds, 0.5 in cubic II–VI ones and 0.9 in ZnO, so it can close a narrow gap that is really open. The random cells' standard errors are only from the scatter between them, and their edges aren't known to have converged with their size. A widely spread valley's centre is only a rough stand-in for a band edge, since real states lie below it. It depends a little on how the two programs' energies are matched, and on how far up its levels are counted. Alloys of very unlike anions can have partly localised states above their valence edge. The check against measurements was made without the larger cells, so it doesn't test that step.", "definition": "A barrier is the step in energy that a carrier meets in passing from the first layer into the second, as the mean of the superlattice's two interfaces. For electrons it is the second layer's conduction edge less the first's, and for holes the first layer's valence edge less the second's.", "barriers_eV": {"HSE06": {"electrons": 0.486, "holes": -0.285}, "HSE06 with spin–orbit coupling": {"electrons": 0.486, "holes": -0.335}}, "alignment_as_calculated": "of type II, with electrons in the first layer and holes in the second, whose edges lie 0.47 eV apart", "first_layer": {"material": "Si0.90625Sn0.09375", "cell": "one special quasirandom structure of 32 atoms, and 4 random cells of 256 for its edges", "unstrained_a_by_Vegards_law_A": 5.535, "mean_strain_in_plane_percent": 1.1, "strain_along_growth_axis_percent": -0.95, "mean_tensile_stress_in_plane_GPa": 1.9, "mean_bond_lengths_A": {"Si–Si": 2.38, "Si–Sn": 2.536, "Sn–Sn": 2.699}, "band_gap_eV": {"HSE06": 0.832, "HSE06 with spin–orbit coupling": 0.804}, "standard_errors_of_the_random_cells_mean_eV": {"valence_edge": 0.008, "conduction_edge": 0.002, "gap": 0.008}, "HSE06_valleys_above_conduction_edge_eV": {"Δ": [0.18, 0.18, 0.0], "X": [0.3, 0.3, 0.15], "L": [0.88, 0.88, 0.88, 0.88], "Γ": [1.95]}, "splitting_of_top_two_valence_bands_from_its_parents_under_this_strain_eV": 0.111, "small_cells_own_highest_level_above_the_valence_edge_eV": 0.03, "structure_before_relaxing": {"cell_A": [[7.914, 0.0, 0.0], [0.0, 7.914, 0.0], [0.0, 0.0, 10.957]], "symbols": ["Si", "Si", "Si", "Si", "Si", "Si", "Si", "Si", "Si", "Si", "Si", "Si", "Si", "Si", "Si", "Si", "Si", "Si", "Si", "Si", "Si", "Si", "Sn", "Si", "Si", "Si", "Si", "Si", "Si", "Sn", "Si", "Sn"], "positions_A": [[0.0, 0.0, 0.685], [1.978, 0.0, 2.054], [1.978, 1.978, 3.424], [0.0, 1.978, 4.793], [0.0, 0.0, 6.163], [1.978, 0.0, 7.533], [1.978, 1.978, 8.902], [0.0, 1.978, 10.272], [0.0, 3.957, 0.685], [1.978, 3.957, 2.054], [1.978, 5.935, 3.424], [0.0, 5.935, 4.793], [0.0, 3.957, 6.163], [1.978, 3.957, 7.533], [1.978, 5.935, 8.902], [0.0, 5.935, 10.272], [3.957, 0.0, 0.685], [5.935, 0.0, 2.054], [5.935, 1.978, 3.424], [3.957, 1.978, 4.793], [3.957, 0.0, 6.163], [5.935, 0.0, 7.533], [5.935, 1.978, 8.902], [3.957, 1.978, 10.272], [3.957, 3.957, 0.685], [5.935, 3.957, 2.054], [5.935, 5.935, 3.424], [3.957, 5.935, 4.793], [3.957, 3.957, 6.163], [5.935, 3.957, 7.533], [5.935, 5.935, 8.902], [3.957, 5.935, 10.272]]}, "structure_after_relaxing": {"cell_A": [[7.914, 0.0, 0.0], [0.0, 7.914, 0.0], [0.0, 0.0, 10.965]], "symbols": ["Si", "Si", "Si", "Si", "Si", "Si", "Si", "Si", "Si", "Si", "Si", "Si", "Si", "Si", "Si", "Si", "Si", "Si", "Si", "Si", "Si", "Si", "Sn", "Si", "Si", "Si", "Si", "Si", "Si", "Sn", "Si", "Sn"], "positions_A": [[0.043, -0.007, 0.738], [1.962, -0.002, 2.112], [1.96, 1.958, 3.426], [0.02, 1.958, 4.764], [0.023, -0.0, 6.11], [1.959, 0.012, 7.512], [1.97, 1.974, 8.917], [0.132, 1.97, 10.403], [0.022, 3.976, 0.714], [1.962, 3.959, 2.111], [1.978, 5.953, 3.404], [0.037, 5.947, 4.743], [0.132, 3.947, 6.017], [1.953, 3.939, 7.505], [1.867, 5.934, 8.805], [0.033, 5.962, 10.299], [3.921, 0.094, 0.837], [5.954, 0.02, 2.088], [5.954, 1.979, 3.453], [3.935, 1.958, 4.77], [3.937, -0.024, 6.14], [5.959, -0.081, 7.411], [5.927, 1.871, 9.02], [3.813, 1.966, 10.413], [3.936, 3.868, 0.811], [5.952, 3.936, 2.084], [5.934, 5.933, 3.425], [3.917, 5.946, 4.746], [3.819, 3.966, 6.048], [5.95, 4.042, 7.416], [6.065, 6.06, 8.902], [3.943, 5.955, 10.296]]}}, "second_layer": {"material": "Si0.25Ge0.75", "cell": "one special quasirandom structure of 32 atoms, and 4 random cells of 256 for its edges", "unstrained_a_by_Vegards_law_A": 5.596, "mean_strain_in_plane_percent": 0.0, "strain_along_growth_axis_percent": -0.19, "mean_tensile_stress_in_plane_GPa": 0.2, "mean_bond_lengths_A": {"Ge–Ge": 2.441, "Si–Ge": 2.403, "Si–Si": 2.367}, "band_gap_eV": {"HSE06": 1.033, "HSE06 with spin–orbit coupling": 0.955}, "standard_errors_of_the_random_cells_mean_eV": {"valence_edge": 0.001, "conduction_edge": 0.003, "gap": 0.003}, "HSE06_valleys_above_conduction_edge_eV": {"Δ": [0.01, 0.01, 0.0], "L": [0.09, 0.09, 0.09, 0.09], "X": [0.17, 0.17, 0.15], "Γ": [0.66]}, "splitting_of_top_two_valence_bands_from_its_parents_under_this_strain_eV": 0.0, "small_cells_own_highest_level_above_the_valence_edge_eV": 0.006, "structure_before_relaxing": {"cell_A": [[7.914, 0.0, 0.0], [0.0, 7.914, 0.0], [0.0, 0.0, 11.192]], "symbols": ["Ge", "Ge", "Ge", "Ge", "Si", "Ge", "Ge", "Ge", "Ge", "Ge", "Ge", "Ge", "Si", "Si", "Ge", "Ge", "Ge", "Ge", "Ge", "Si", "Ge", "Ge", "Ge", "Ge", "Ge", "Ge", "Si", "Ge", "Si", "Ge", "Si", "Si"], "positions_A": [[0.0, 0.0, 0.7], [1.978, 0.0, 2.098], [1.978, 1.978, 3.498], [0.0, 1.978, 4.896], [0.0, 0.0, 6.296], [1.978, 0.0, 7.694], [1.978, 1.978, 9.094], [0.0, 1.978, 10.492], [0.0, 3.957, 0.7], [1.978, 3.957, 2.098], [1.978, 5.935, 3.498], [0.0, 5.935, 4.896], [0.0, 3.957, 6.296], [1.978, 3.957, 7.694], [1.978, 5.935, 9.094], [0.0, 5.935, 10.492], [3.957, 0.0, 0.7], [5.935, 0.0, 2.098], [5.935, 1.978, 3.498], [3.957, 1.978, 4.896], [3.957, 0.0, 6.296], [5.935, 0.0, 7.694], [5.935, 1.978, 9.094], [3.957, 1.978, 10.492], [3.957, 3.957, 0.7], [5.935, 3.957, 2.098], [5.935, 5.935, 3.498], [3.957, 5.935, 4.896], [3.957, 3.957, 6.296], [5.935, 3.957, 7.694], [5.935, 5.935, 9.094], [3.957, 5.935, 10.492]]}, "structure_after_relaxing": {"cell_A": [[7.914, 0.0, 0.0], [0.0, 7.914, 0.0], [0.0, 0.0, 11.171]], "symbols": ["Ge", "Ge", "Ge", "Ge", "Si", "Ge", "Ge", "Ge", "Ge", "Ge", "Ge", "Ge", "Si", "Si", "Ge", "Ge", "Ge", "Ge", "Ge", "Si", "Ge", "Ge", "Ge", "Ge", "Ge", "Ge", "Si", "Ge", "Si", "Ge", "Si", "Si"], "positions_A": [[-0.004, -0.005, 0.7], [1.989, -0.004, 2.1], [2.006, 1.983, 3.525], [-0.0, 1.983, 4.945], [-0.008, -0.012, 6.29], [1.959, -0.006, 7.651], [1.974, 2.008, 9.035], [-0.0, 1.987, 10.468], [-0.008, 3.963, 0.706], [1.984, 3.962, 2.094], [1.974, 5.932, 3.51], [-0.024, 5.93, 4.917], [0.017, 3.968, 6.311], [1.984, 3.962, 7.631], [2.005, 5.904, 9.051], [-0.023, 5.928, 10.438], [3.963, -0.035, 0.668], [5.927, -0.027, 2.13], [5.909, 1.987, 3.533], [3.957, 2.009, 4.921], [3.965, 0.02, 6.262], [5.955, -0.028, 7.68], [5.94, 1.983, 9.057], [3.958, 1.982, 10.46], [3.967, 3.992, 0.674], [5.931, 3.985, 2.125], [5.938, 5.928, 3.517], [3.979, 5.905, 4.894], [3.938, 3.94, 6.284], [5.928, 3.983, 7.657], [5.91, 5.93, 9.072], [3.979, 5.932, 10.431]]}}, "superlattice_before_relaxing": {"cell_A": [[7.914, 0.0, 0.0], [0.0, 7.914, 0.0], [0.0, 0.0, 33.204]], "symbols": ["Si", "Si", "Si", "Si", "Si", "Si", "Si", "Si", "Si", "Si", "Si", "Si", "Si", "Si", "Si", "Si", "Si", "Si", "Si", "Si", "Si", "Si", "Sn", "Si", "Si", "Si", "Si", "Si", "Si", "Sn", "Si", "Sn", "Si", "Si", "Si", "Si", "Si", "Si", "Si", "Si", "Si", "Si", "Si", "Si", "Si", "Si", "Si", "Si", "Ge", "Ge", "Ge", "Ge", "Si", "Ge", "Ge", "Ge", "Ge", "Ge", "Ge", "Ge", "Si", "Si", "Ge", "Ge", "Ge", "Ge", "Ge", "Si", "Ge", "Ge", "Ge", "Ge", "Ge", "Ge", "Si", "Ge", "Si", "Ge", "Si", "Si", "Ge", "Ge", "Ge", "Ge", "Ge", "Ge", "Ge", "Ge", "Ge", "Ge", "Ge", "Si", "Ge", "Ge", "Si", "Ge"], "positions_A": [[0.043, 7.907, 0.738], [1.962, 7.912, 2.112], [1.96, 1.958, 3.426], [0.02, 1.958, 4.764], [0.023, 7.914, 6.11], [1.959, 0.012, 7.512], [1.97, 1.974, 8.917], [0.132, 1.97, 10.403], [0.022, 3.976, 0.714], [1.962, 3.959, 2.111], [1.978, 5.953, 3.404], [0.037, 5.947, 4.743], [0.132, 3.947, 6.017], [1.953, 3.939, 7.505], [1.867, 5.934, 8.805], [0.033, 5.962, 10.299], [3.921, 0.094, 0.837], [5.954, 0.02, 2.088], [5.954, 1.979, 3.453], [3.935, 1.958, 4.77], [3.937, 7.89, 6.14], [5.959, 7.833, 7.411], [5.927, 1.871, 9.02], [3.813, 1.966, 10.413], [3.936, 3.868, 0.811], [5.952, 3.936, 2.084], [5.934, 5.933, 3.425], [3.917, 5.946, 4.746], [3.819, 3.966, 6.048], [5.95, 4.042, 7.416], [6.065, 6.06, 8.902], [3.943, 5.955, 10.296], [0.043, 7.907, 11.703], [1.962, 7.912, 13.077], [1.96, 1.958, 14.391], [0.02, 1.958, 15.729], [0.022, 3.976, 11.679], [1.962, 3.959, 13.076], [1.978, 5.953, 14.369], [0.037, 5.947, 15.708], [3.921, 0.094, 11.802], [5.954, 0.02, 13.053], [5.954, 1.979, 14.418], [3.935, 1.958, 15.735], [3.936, 3.868, 11.776], [5.952, 3.936, 13.049], [5.934, 5.933, 14.39], [3.917, 5.946, 15.711], [7.91, 7.909, 17.148], [1.989, 7.91, 18.547], [2.006, 1.983, 19.973], [7.913, 1.983, 21.392], [7.906, 7.902, 22.737], [1.959, 7.908, 24.099], [1.974, 2.008, 25.482], [7.914, 1.987, 26.916], [7.906, 3.963, 17.153], [1.984, 3.962, 18.542], [1.974, 5.932, 19.958], [7.89, 5.93, 21.365], [0.017, 3.968, 22.758], [1.984, 3.962, 24.079], [2.005, 5.904, 25.498], [7.891, 5.928, 26.885], [3.963, 7.879, 17.116], [5.927, 7.887, 18.578], [5.909, 1.987, 19.98], [3.957, 2.009, 21.369], [3.965, 0.02, 22.709], [5.955, 7.886, 24.128], [5.94, 1.983, 25.505], [3.958, 1.982, 26.907], [3.967, 3.992, 17.121], [5.931, 3.985, 18.573], [5.938, 5.928, 19.964], [3.979, 5.905, 21.342], [3.938, 3.94, 22.732], [5.928, 3.983, 24.104], [5.91, 5.93, 25.519], [3.979, 5.932, 26.878], [7.91, 7.909, 28.319], [1.989, 7.91, 29.719], [2.006, 1.983, 31.144], [7.913, 1.983, 32.563], [7.906, 3.963, 28.324], [1.984, 3.962, 29.713], [1.974, 5.932, 31.129], [7.89, 5.93, 32.536], [3.963, 7.879, 28.287], [5.927, 7.887, 29.749], [5.909, 1.987, 31.151], [3.957, 2.009, 32.54], [3.967, 3.992, 28.293], [5.931, 3.985, 29.744], [5.938, 5.928, 31.135], [3.979, 5.905, 32.513]]}, "superlattice_after_relaxing": {"cell_A": [[7.914, 0.0, 0.0], [0.0, 7.914, 0.0], [0.0, 0.0, 33.204]], "symbols": ["Si", "Si", "Si", "Si", "Si", "Si", "Si", "Si", "Si", "Si", "Si", "Si", "Si", "Si", "Si", "Si", "Si", "Si", "Si", "Si", "Si", "Si", "Sn", "Si", "Si", "Si", "Si", "Si", "Si", "Sn", "Si", "Sn", "Si", "Si", "Si", "Si", "Si", "Si", "Si", "Si", "Si", "Si", "Si", "Si", "Si", "Si", "Si", "Si", "Ge", "Ge", "Ge", "Ge", "Si", "Ge", "Ge", "Ge", "Ge", "Ge", "Ge", "Ge", "Si", "Si", "Ge", "Ge", "Ge", "Ge", "Ge", "Si", "Ge", "Ge", "Ge", "Ge", "Ge", "Ge", "Si", "Ge", "Si", "Ge", "Si", "Si", "Ge", "Ge", "Ge", "Ge", "Ge", "Ge", "Ge", "Ge", "Ge", "Ge", "Ge", "Si", "Ge", "Ge", "Si", "Ge"], "positions_A": [[-0.02, 7.913, 0.755], [1.988, 7.915, 2.019], [1.992, 1.943, 3.38], [0.03, 1.95, 4.716], [0.031, 7.917, 6.088], [1.956, 0.014, 7.504], [1.968, 1.974, 8.909], [0.14, 1.968, 10.402], [-0.011, 3.949, 0.772], [1.988, 3.946, 2.07], [1.986, 5.96, 3.35], [0.053, 5.948, 4.721], [0.142, 3.939, 5.987], [1.949, 3.935, 7.496], [1.864, 5.935, 8.792], [0.039, 5.967, 10.292], [3.979, 0.018, 0.729], [5.928, -0.0, 2.107], [5.925, 1.973, 3.449], [3.928, 1.951, 4.775], [3.932, 7.886, 6.139], [5.964, 7.834, 7.399], [5.927, 1.869, 9.02], [3.804, 1.964, 10.414], [3.97, 3.929, 0.745], [5.928, 3.947, 2.109], [5.928, 5.93, 3.449], [3.903, 5.948, 4.739], [3.811, 3.966, 6.041], [5.957, 4.039, 7.4], [6.068, 6.062, 8.894], [3.937, 5.96, 10.289], [0.058, 7.906, 11.708], [1.956, 7.912, 13.134], [1.949, 1.992, 14.429], [-0.016, 1.984, 15.754], [0.028, 3.982, 11.667], [1.955, 3.969, 13.084], [1.974, 5.931, 14.431], [-0.019, 5.938, 15.724], [3.902, 0.095, 11.814], [5.957, 0.025, 13.026], [5.965, 1.983, 14.384], [3.972, 1.987, 15.704], [3.928, 3.871, 11.771], [5.957, 3.94, 13.022], [5.937, 5.939, 14.349], [3.973, 5.936, 15.711], [7.896, 7.914, 17.115], [1.986, 7.924, 18.516], [1.999, 1.987, 19.961], [7.914, 1.985, 21.394], [7.906, 7.899, 22.735], [1.957, 7.907, 24.105], [1.973, 2.01, 25.493], [7.917, 1.989, 26.94], [7.895, 3.965, 17.105], [1.979, 3.955, 18.507], [1.977, 5.935, 19.923], [7.892, 5.932, 21.346], [0.017, 3.974, 22.756], [1.984, 3.963, 24.082], [2.006, 5.902, 25.51], [7.893, 5.922, 26.906], [3.973, 7.919, 17.086], [5.925, 7.896, 18.567], [5.913, 1.992, 19.975], [3.955, 2.012, 21.359], [3.963, 0.021, 22.706], [5.955, 7.885, 24.134], [5.942, 1.984, 25.519], [3.956, 1.981, 26.927], [3.974, 3.961, 17.089], [5.933, 3.983, 18.552], [5.934, 5.929, 19.946], [3.976, 5.905, 21.329], [3.936, 3.942, 22.729], [5.927, 3.985, 24.11], [5.91, 5.929, 25.534], [3.978, 5.93, 26.896], [7.915, 7.905, 28.343], [1.99, 7.902, 29.759], [2.013, 1.975, 31.191], [7.903, 1.977, 32.59], [7.909, 3.963, 28.364], [1.993, 3.963, 29.762], [1.98, 5.932, 31.193], [7.877, 5.928, 32.59], [3.96, 7.874, 28.311], [5.928, 7.881, 29.771], [5.902, 1.977, 31.178], [3.969, 1.976, 32.597], [3.965, 3.993, 28.319], [5.925, 3.984, 29.78], [5.936, 5.931, 31.173], [3.995, 5.929, 32.583]]}, "run_times": ["r²SCAN+rVV10 relaxation of the 32-atom cell in our DFT code, 2 runs (32 atoms): 10 to 19 s each on 16 vCPUs (AMD EPYC).", "HSE06 levels of the 32-atom cell in our DFT code, 2 runs (32 atoms): 21 to 25 s each on 16 vCPUs (AMD EPYC).", "r²SCAN+rVV10 relaxation of a random cell of 256 atoms in our DFT code, 8 runs (256 atoms): 97 to 187 s each on 32 vCPUs (AMD EPYC, Intel Xeon).", "HSE06 levels of a random cell of 256 atoms in our DFT code, 8 runs (256 atoms): 14 to 25 s each on one H200."]}